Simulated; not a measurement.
{"material": "amorphous SiO₂/largely crystalline HfO₂ with an oxide layer of In", "family": "dipole layers between amorphous silica and largely crystalline hafnia", "design": {"dopant": "In", "codopant": null, "share": 50}, "added_cations_1e14_per_cm2": {"In": 7.26}, "method": "Learned potentials made this structure. NEP89 quenched the two films, and PET-MAD relaxed them, and then, with every mass set to 25 u, melted the middle of the stack at 5000 K, held it at 3200 K for 4.5 ps, cooled it to 1400 K in 9 ps and then to 100 K, and relaxed it. r²SCAN at 500 eV (PAW, Γ point, dipole correction) then relaxed it for up to 12 steps, towards 0.12 eV/Å. Atoms tagged 0 stayed where the potentials put them, and those tagged 2 moved as one body. The undoped stacks' and crystalline oxides' values were calculated beforehand in the DFT code, with the same PAW files. A threshold shift is the vacuum step of a blank, which is the same stack with a layer of HfO₂, less this stack's.", "check_against_measurements": "This method missed its check: for six elements, differences between mean shifts were 0.32 V off, where 0.25 was allowed and predicting no change gives 0.44. That supports a large change's direction, and not its size. The other quantities are unchecked. No measured shift was compared for In.", "limits": "There is no silicon channel, gate metal or fixed charge, and the layer was put at the interface by hand. The potentials have no explicit long-range electrostatics. PET-MAD's energies favour large dipoles more than r²SCAN's do, so it probably exaggerates differences between layers. The slab's free faces can set its gap. The melt's height is fixed by an assumed volume for each oxide, which the added thickness mostly repeats.", "note": "This is one small glass. Its step scatters from glass to glass by 0.6 to 1.2 V, depending on the layer, so only the mean of many is a prediction. A state's shares are as the DFT code divides it among the atoms, and another division would give other shares.", "zero_of_the_shifts": "The blank only adds HfO₂ to HfO₂, which should shift nothing, yet its vacuum step lies 0.26 ± 0.05 V from that of the stack with no layer, for an unknown cause. So the zero of these shifts is unsure by about that much, and those from the blank were mostly more negative than the measured ones. This layer's mean shift is negative from the blank and positive from the stack with no layer, so the calculation doesn't show which way it moves a threshold.", "threshold_shift_of_all_cells_V": {"mean": -0.026, "standard_error": 0.066, "cells": 124, "mean_from_the_stack_with_no_layer": 0.25}, "r2SCAN": {"vacuum_step_hafnia_less_silica_eV": -0.552, "slab_gap_eV": 2.512, "highest_filled_state_shares": {"O": 0.96, "Si": 0.0, "Hf": 0.04, "In": 0.0}, "lowest_empty_state_shares": {"O": 0.55, "Si": 0.05, "Hf": 0.02, "In": 0.38}, "threshold_shift_V": -0.593, "largest_force_left_eV_per_angstrom": 0.113, "dopants": {"In": {"effective_coordination_number": 4.82, "oxygen_bond_angstrom": 2.127, "share_of_its_oxygens_on_Si": 0.53, "share_of_its_oxygens_on_Hf": 0.63}}, "Si_O_Si_bridges": 40, "oxygens_on_one_Si": 16, "O_O_bonds": 0}, "structure_from_the_learned_potentials": {"cell_angstrom": [10.5, 10.5, 29.0], "elements": "O O O O O O O O O Si O O Si Si O Si Si Si O O O O O O O Si O O O O O Si O O O O O O O O O O Si Si Si O Si O O O Si O O O Si Si O O Si Si Si O Si O Si Si O O Si O Si Si O Hf O O Hf Hf Hf O O Hf Hf O O O O Hf O O O O Hf Hf Hf Hf Hf O O O O Hf Hf O O O Hf O Hf O O O Hf Hf O O Hf O O Hf O Hf O O O Hf Hf O O O O O O Hf O O O O O O O O O O O O O O In In O O In In In In O In In O O O O O", "tags": "01101110110101000101001000100111001000011100110111111101000100000100111121112212122111121122111111222112222212221121222222121221111122122212111111111111111111111111", "positions_angstrom": [[2.528, 2.356, 7.742], [10.257, 10.363, 16.379], [9.672, 0.613, 10.565], [9.384, 2.866, 5.469], [4.29, 0.332, 12.775], [1.055, 4.388, 11.305], [10.474, 6.589, 11.993], [5.701, 1.542, 8.127], [4.759, 1.752, 10.506], [2.437, 8.659, 9.399], [9.777, 0.232, 5.739], [5.582, 2.665, 12.813], [1.121, 2.605, 8.516], [0.795, 7.971, 11.631], [4.651, 5.591, 5.199], [5.046, 5.304, 8.354], [5.757, 1.38, 6.514], [10.261, 9.919, 9.623], [10.267, 6.33, 7.555], [0.312, 2.18, 12.365], [6.161, 8.542, 7.857], [0.676, 4.146, 8.359], [4.862, 7.738, 12.756], [8.3, 8.687, 6.187], [2.06, 7.514, 8.34], [2.782, 2.344, 6.123], [9.014, 8.376, 14.38], [6.246, 7.569, 5.414], [6.214, 5.723, 7.322], [10.181, 8.647, 10.664], [1.394, 9.92, 9.283], [10.13, 5.129, 11.312], [2.756, 3.814, 5.435], [6.211, 10.37, 6.04], [7.268, 2.574, 10.002], [10.495, 1.789, 7.674], [9.468, 9.701, 8.193], [2.093, 6.323, 6.03], [4.251, 1.66, 5.901], [3.999, 9.074, 9.305], [1.411, 2.174, 10.021], [6.303, 8.297, 10.537], [6.706, 8.83, 6.36], [8.045, 3.649, 6.056], [7.599, 9.187, 14.35], [7.012, 9.294, 12.845], [3.29, 5.213, 6.018], [8.091, 10.303, 17.943], [2.938, 2.61, 12.16], [4.839, 6.621, 9.26], [4.347, 1.769, 12.07], [5.329, 4.02, 9.267], [7.133, 6.673, 12.753], [10.05, 3.109, 16.279], [1.117, 7.121, 7.069], [9.626, 1.074, 12.169], [1.428, 1.684, 5.474], [7.371, 4.934, 5.227], [9.78, 4.975, 8.321], [1.487, 2.825, 11.497], [6.162, 5.963, 5.716], [6.855, 2.518, 6.079], [9.676, 9.382, 6.623], [8.59, 4.231, 7.495], [10.389, 1.69, 6.043], [5.359, 8.159, 9.214], [3.717, 4.89, 7.548], [0.492, 8.458, 6.377], [6.352, 7.978, 12.129], [9.402, 5.266, 9.87], [5.771, 2.456, 9.447], [10.088, 4.653, 15.761], [3.534, 9.05, 23.801], [4.121, 3.283, 16.956], [0.336, 5.287, 17.075], [2.383, 10.122, 15.011], [1.785, 2.65, 23.37], [1.786, 7.899, 23.368], [10.263, 3.907, 18.488], [7.037, 6.61, 23.737], [3.241, 1.819, 18.009], [3.534, 5.235, 22.27], [5.285, 7.898, 23.369], [3.487, 7.445, 14.985], [8.24, 1.7, 12.717], [7.216, 2.697, 16.184], [7.072, 5.583, 20.204], [0.039, 10.485, 22.27], [0.219, 7.807, 19.616], [8.544, 5.215, 15.466], [0.033, 3.8, 23.794], [5.284, 9.365, 21.981], [1.906, 1.056, 19.504], [5.191, 9.567, 19.656], [5.382, 6.187, 19.378], [0.421, 9.55, 14.697], [7.01, 4.666, 16.862], [6.181, 6.593, 17.413], [0.036, 6.611, 23.737], [3.536, 1.36, 23.743], [1.786, 4.114, 21.979], [7.049, 8.514, 17.416], [0.386, 8.639, 17.724], [8.788, 9.369, 21.977], [1.787, 1.388, 21.789], [8.788, 6.64, 21.783], [8.785, 2.648, 23.363], [0.036, 9.052, 23.795], [8.676, 0.744, 19.638], [7.032, 3.799, 23.79], [5.282, 1.386, 21.783], [7.036, 1.359, 23.734], [8.877, 6.579, 19.564], [2.214, 7.006, 19.743], [5.285, 6.637, 21.785], [6.629, 8.051, 19.391], [5.284, 2.649, 23.364], [8.785, 4.117, 21.976], [8.791, 1.389, 21.781], [0.035, 5.234, 22.268], [1.788, 6.636, 21.785], [7.036, 10.482, 22.268], [0.046, 0.175, 20.054], [3.535, 3.802, 23.796], [10.003, 10.416, 13.179], [7.034, 5.234, 22.268], [3.535, 10.484, 22.274], [10.399, 5.269, 20.039], [1.167, 2.835, 19.25], [5.421, 4.274, 18.161], [3.496, 5.453, 20.028], [3.576, 0.113, 20.198], [1.788, 9.363, 21.977], [8.787, 7.901, 23.365], [6.868, 0.116, 20.218], [3.535, 6.609, 23.74], [0.036, 1.36, 23.74], [5.283, 4.115, 21.974], [1.835, 10.053, 18.084], [7.036, 9.05, 23.794], [2.012, 7.274, 17.824], [8.892, 7.773, 17.827], [0.363, 5.326, 14.5], [0.615, 7.922, 15.845], [8.914, 2.354, 18.601], [7.563, 0.156, 15.053], [1.347, 8.518, 13.044], [4.011, 7.905, 19.673], [6.253, 1.755, 14.581], [7.415, 3.32, 11.84], [8.498, 5.053, 18.225], [8.968, 4.611, 12.331], [9.017, 6.361, 13.747], [8.798, 1.352, 16.542], [5.31, 6.606, 14.651], [3.408, 9.058, 13.506], [5.703, 4.745, 15.301], [3.462, 0.112, 16.73], [1.983, 6.3, 15.897], [6.616, 8.265, 15.325], [4.534, 1.705, 15.697], [2.195, 7.889, 10.82], [2.893, 4.506, 16.258], [5.214, 9.704, 17.65]]}, "structure_after_r2SCAN": {"cell_angstrom": [10.5, 10.5, 29.0], "elements": "O O O O O O O O O Si O O Si Si O Si Si Si O O O O O O O Si O O O O O Si O O O O O O O O O O Si Si Si O Si O O O Si O O O Si Si O O Si Si Si O Si O Si Si O O Si O Si Si O Hf O O Hf Hf Hf O O Hf Hf O O O O Hf O O O O Hf Hf Hf Hf Hf O O O O Hf Hf O O O Hf O Hf O O O Hf Hf O O Hf O O Hf O Hf O O O Hf Hf O O O O O O Hf O O O O O O O O O O O O O O In In O O In In In In O In In O O O O O", "tags": "01101110110101000101001000100111001000011100110111111101000100000100111121112212122111121122111111222112222212221121222222121221111122122212111111111111111111111111", "positions_angstrom": [[2.528, 2.356, 7.742], [9.918, 10.374, 16.354], [9.674, 0.659, 10.508], [9.384, 2.866, 5.469], [4.093, 0.446, 12.86], [0.893, 4.398, 11.364], [10.332, 6.633, 12.004], [5.701, 1.542, 8.127], [4.728, 1.753, 10.519], [2.399, 8.651, 9.421], [9.777, 0.232, 5.739], [5.488, 2.684, 12.842], [1.121, 2.605, 8.516], [0.694, 7.988, 11.643], [4.651, 5.591, 5.199], [5.046, 5.304, 8.354], [5.757, 1.38, 6.514], [10.249, 9.936, 9.614], [10.267, 6.33, 7.555], [0.352, 2.094, 12.393], [6.161, 8.542, 7.857], [0.676, 4.146, 8.359], [4.625, 7.843, 12.715], [8.3, 8.687, 6.187], [2.06, 7.514, 8.34], [2.782, 2.344, 6.123], [8.72, 8.455, 14.404], [6.246, 7.569, 5.414], [6.214, 5.723, 7.322], [10.118, 8.666, 10.635], [1.381, 9.928, 9.284], [9.988, 5.174, 11.34], [2.756, 3.814, 5.435], [6.211, 10.37, 6.04], [7.24, 2.568, 10.021], [10.495, 1.789, 7.674], [9.468, 9.701, 8.193], [2.093, 6.323, 6.03], [4.251, 1.66, 5.901], [3.96, 9.066, 9.303], [1.398, 2.216, 10.03], [6.227, 8.326, 10.547], [6.706, 8.83, 6.36], [8.045, 3.649, 6.056], [7.314, 9.282, 14.367], [6.762, 9.378, 12.851], [3.29, 5.213, 6.018], [7.721, 10.309, 17.933], [2.915, 2.772, 12.114], [4.834, 6.622, 9.251], [4.255, 1.832, 12.067], [5.32, 4.017, 9.264], [6.887, 6.746, 12.813], [9.687, 3.126, 16.288], [1.117, 7.121, 7.069], [9.602, 1.071, 12.123], [1.428, 1.684, 5.474], [7.371, 4.934, 5.227], [9.78, 4.975, 8.321], [1.428, 2.868, 11.508], [6.162, 5.963, 5.716], [6.855, 2.518, 6.079], [9.676, 9.382, 6.623], [8.59, 4.231, 7.495], [10.389, 1.69, 6.043], [5.328, 8.168, 9.205], [3.717, 4.89, 7.548], [0.492, 8.458, 6.377], [6.14, 8.05, 12.144], [9.355, 5.28, 9.85], [5.75, 2.447, 9.455], [9.767, 4.679, 15.793], [3.114, 8.981, 23.823], [3.7, 3.269, 17.103], [-0.005, 5.292, 17.125], [2.11, 10.148, 15.06], [1.365, 2.58, 23.392], [1.366, 7.83, 23.39], [9.872, 3.902, 18.51], [6.617, 6.54, 23.759], [2.836, 1.796, 18.125], [3.114, 5.166, 22.292], [4.866, 7.829, 23.391], [3.233, 7.452, 14.982], [8.258, 1.741, 12.661], [6.848, 2.721, 16.272], [6.665, 5.534, 20.22], [-0.381, 10.416, 22.292], [-0.16, 7.756, 19.622], [8.232, 5.256, 15.483], [-0.387, 3.731, 23.816], [4.864, 9.296, 22.003], [1.474, 1.021, 19.576], [4.784, 9.521, 19.714], [4.991, 6.152, 19.402], [0.16, 9.573, 14.709], [6.646, 4.706, 16.848], [5.805, 6.609, 17.387], [-0.384, 6.542, 23.759], [3.117, 1.291, 23.765], [1.366, 4.045, 22.001], [6.662, 8.523, 17.45], [0.0, 8.599, 17.735], [8.368, 9.3, 21.999], [1.368, 1.318, 21.811], [8.369, 6.571, 21.805], [8.365, 2.578, 23.385], [-0.384, 8.983, 23.817], [8.259, 0.747, 19.658], [6.613, 3.729, 23.812], [4.862, 1.317, 21.805], [6.617, 1.29, 23.756], [8.466, 6.56, 19.592], [1.821, 6.957, 19.77], [4.865, 6.568, 21.807], [6.238, 8.006, 19.413], [4.864, 2.579, 23.386], [8.365, 4.048, 21.998], [8.371, 1.32, 21.803], [-0.385, 5.165, 22.29], [1.368, 6.567, 21.807], [6.616, 10.413, 22.29], [-0.39, 0.13, 20.071], [3.116, 3.732, 23.818], [9.871, 10.342, 13.078], [6.614, 5.165, 22.29], [3.116, 10.414, 22.296], [9.976, 5.227, 20.076], [0.743, 2.799, 19.287], [5.06, 4.298, 18.175], [3.089, 5.395, 20.029], [3.146, 0.036, 20.22], [1.368, 9.294, 21.999], [8.367, 7.832, 23.387], [6.477, 0.054, 20.233], [3.115, 6.54, 23.762], [-0.384, 1.29, 23.762], [4.863, 4.046, 21.996], [1.414, 10.039, 18.125], [6.616, 8.981, 23.816], [1.65, 7.274, 17.848], [8.503, 7.778, 17.856], [0.066, 5.355, 14.544], [0.316, 7.925, 15.834], [8.524, 2.348, 18.615], [7.267, 0.281, 15.004], [1.199, 8.533, 13.068], [3.617, 7.854, 19.703], [5.824, 1.82, 14.709], [7.31, 3.299, 11.878], [8.119, 5.067, 18.229], [8.778, 4.699, 12.314], [8.775, 6.424, 13.778], [8.456, 1.364, 16.56], [5.069, 6.654, 14.613], [3.205, 9.127, 13.575], [5.424, 4.778, 15.234], [3.084, 0.102, 16.832], [1.699, 6.326, 15.917], [6.305, 8.377, 15.337], [4.13, 1.754, 15.811], [2.103, 7.897, 10.838], [2.547, 4.519, 16.329], [4.836, 9.701, 17.71]]}, "run_times": ["melt and quench of 2 cells with the learned potential PET-MAD, 64 runs (164 atoms): 2,241 to 4,167 s each on 4 vCPUs (AMD EPYC, Intel Xeon).", "r²SCAN relaxation, 127 runs (164 atoms): 98 to 1,196 s each on 16 vCPUs (AMD EPYC, Intel Xeon).", "HSE06 single point, 4 runs (164 atoms): 420 to 508 s each on 16 vCPUs (AMD EPYC)."]}